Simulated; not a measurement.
{"formula": "NiV2F12", "space_group": "P-1", "property": "relaxed structure and formation energy", "method": {"name": "r²SCAN+U+rVV10 (U = 2.4 eV on Ni and 1 eV on V)", "program": "dft", "known_error": "On oxides and halides with a U in our tests, it missed measured formation enthalpies by 0.03 eV per atom and volumes by 2% on average; but in 131 F-rich crystals, r²SCAN+rVV10, mostly without a U, made every volume smaller than the measured one, by 6% on average. Its competing phases and elements may have used any of our builds. Put on one zero, their energies agreed within 0.13 meV per atom in nine of ten, but about one magnetic run in fifty ended in another state."}, "notes": ["The hull is built from a list of measured and predicted phases of these elements, in the same method. Most of those were relaxed by a learned potential and then loosely by DFT, which in a few left the potential's cell as it was.", "The energies of the metals with a U, and of O₂, F₂ and Cl₂, each have a shift that is fitted to measured formation enthalpies.", "In our tests on fluorides of Cr and Co, the method favoured the metal's higher valence by about 0.2 eV per metal atom, which bears on the energy above the hull.", "A label such as F1 counts that element's sites, in the structure's order.", "The formation energy is relative to Ni's fitted energy, V's fitted energy and F₂'s fitted energy.", "Our list of phases has no other structure of this formula, so none was compared.", "In our tests on five chlorides and bromides, the gap in r²SCAN with a U was up to 1.5 eV too narrow. We have tested no fluoride, whose gap may be several eV too narrow.", "r²SCAN+U+rVV10 can choose the wrong magnetic order, or give one to a crystal that really has none."], "caution": "Some of these results are doubtful; see the notes after them.", "values": {"formation_energy_eV_per_atom": -2.697, "energy_above_hull_meV_per_atom": 0, "band_gap_eV": 2.42, "gap_is_direct": false, "least_direct_gap_eV": 2.46, "density_g_per_cm3": 3.63, "volume_Å3_per_atom": 11.84, "magnetic_order": "ferromagnetic", "kind_of_order_is_decided_in_this_method": false, "net_moment_μB_per_formula_unit": 2.0, "dimensions_of_bonding": 2, "is_polar": false, "nearest_neighbours_Å": {"V–F": 1.71, "Ni–F": 1.98}, "neighbours": {"Ni": "6 F (2 at 1.98 and 4 at 1.99 Å) [NiF₆ octahedron]", "V": "6 F at 1.71 to 1.87 Å [VF₆ octahedron, angles 84 to 96°]", "F1, F4 and F6": "1 V at 1.71 to 1.72 Å", "F2, F3 and F5": "1 V at 1.85 to 1.87 Å and 1 Ni at 1.98 to 1.99 Å (V–F–Ni 137 to 143°)"}, "shortest_distances_of_other_pairs_Å": {"Ni–V": 3.59}, "lowest_mixture_of_other_formulas": [{"formula": "VF5", "space_group": "Pnma", "share_of_atoms": 0.8, "formation_energy_eV_per_atom": -2.775, "structure_is_from": "the Materials Project"}, {"formula": "NiF2", "space_group": "P4_2/mnm", "share_of_atoms": 0.2, "formation_energy_eV_per_atom": -2.294, "structure_is_from": "the Materials Project"}], "energy_above_that_mixture_meV_per_atom": -18}, "structure": {"cell": {"a": 4.797, "b": 5.169, "c": 8.438, "alpha": 74.38, "beta": 89.78, "gamma": 62.85}, "sites": [["Ni", "1a", 0, 0, 0], ["V", "2i", 0.2608, 0.5115, 0.7359], ["F", "2i", 0.0232, 0.2707, 0.4344], ["F", "2i", 0.0032, 0.7342, 0.8672], ["F", "2i", 0.0698, 0.2659, 0.802], ["F", "2i", 0.438, 0.7404, 0.7078], ["F", "2i", 0.4629, 0.7383, 0.066], ["F", "2i", 0.4816, 0.7331, 0.3627]], "relaxed_in": "r²SCAN+U+rVV10 (U = 2.4 eV on Ni and 1 eV on V)", "before_relaxation": {"source": "a guess, made by putting other elements into another crystal's structure, and relaxing or resizing it with learned potentials", "space_group": "P-1", "cell": {"a": 5.004, "b": 5.176, "c": 8.989, "alpha": 75.04, "beta": 89.59, "gamma": 61.76}, "sites": [["Ni", "1a", 0, 0, 0], ["V", "2i", 0.2633, 0.4947, 0.7511], ["F", "2i", 0.0222, 0.2798, 0.4045], ["F", "2i", 0.0245, 0.7152, 0.8823], ["F", "2i", 0.0821, 0.2493, 0.8187], ["F", "2i", 0.4326, 0.7247, 0.7205], ["F", "2i", 0.4458, 0.7569, 0.0688], ["F", "2i", 0.4974, 0.7567, 0.3467]]}}, "notes_on_the_results": {"notes": ["DFT reaches this structure both by itself and after a learned potential has taken the relaxation's first steps. No distortion of lower symmetry was looked for, except any that an order of spins or orbitals brings, so the crystal may be unstable against one.", "The lowest orders that were compared lie within 1 meV per magnetic atom of each other, so in this method the crystal would order only below about 10 K, if at all, unless other pairs of spins couple more strongly.", "Through its 6 F, Ni shares corners with 6 V. Through its 6 F, V shares corners with 3 Ni.", "The strongest bonds, judged by their lengths, form layers, and the shortest contact between those is F–F at 2.80 Å.", "The magnetic order is undecided, since the lowest states are too close to rank with confidence.", "Occupations of the d shells' natural orbitals, out of 1 for each spin, with U = 2.4 eV on Ni and 1 eV on V: Ni, majority 1.00 × 3, 0.99 × 2 and minority 1.00, 0.99 × 2, 0.10, 0.09; V, 0.34 × 2, 0.25 × 3 in both spins.", "The band gap runs from the top of the valence bands at the zone-boundary point k = (0.5, 0, −0.5) in the minority spin to the bottom of the conduction bands at Γ in the other. The least direct gap within one spin lies at the zone-boundary point k = (0.5, 0, −0.5). Here k is in the reciprocal axes of the conventional cell."]}, "run_times": {"relaxation_and_ground_state": ["The learned potential PET-OMat, first guess at the structure, which DFT may not use (15 atoms): 14 s on 4 vCPUs (AMD EPYC).", "r²SCAN+U+rVV10 single point, 9 runs (spin-polarised): from 9 s to 12 s (both of those: 30 atoms, 16 k-points, light settings) on 16 vCPUs (AMD EPYC), summing to 94 s.", "r²SCAN+U+rVV10 single point, 2 runs (15 atoms, 32 k-points, light settings): 13 s and 16 s (spin-polarised) on 4 vCPUs (AMD EPYC).", "r²SCAN+U+rVV10 relaxation, 7 runs (spin-polarised): from 10 s (15 atoms, 32 k-points, 2 steps) to 75 s (30 atoms, 112 k-points, 2 steps) on 16 vCPUs (AMD EPYC), summing to 3.4 min.", "r²SCAN+U+rVV10 single point with band energies, 2 runs (15 atoms, 224 k-points, spin-polarised): 23 s (bands at 30 k-points) and 30 s (bands at 194 k-points) on 16 vCPUs (AMD EPYC).", "Together these used 97 vCPU-minutes."]}}